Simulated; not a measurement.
{"formula": "CaSnGeCl6", "space_group": "P4_2nm", "property": "Bader charges", "method": {"name": "r²SCAN+rVV10, with Bader's analysis of the density", "program": "our DFT code", "known_error": "In our tests on over 100 crystals, our DFT code's and VASP's mean charges of an element differed by 0.01 e in the median, and by about 0.3 e at most, in perchlorates, where our DFT code's match a calculation with all the electrons."}, "notes": ["A Bader charge is not an oxidation state: in a salt it's usually smaller, and in an alloy it also counts how the atoms share the space.", "Our own script averages the atoms' charges, and gives any maximum of the density on a bond between two like atoms of a non-metal or metalloid to those atoms.", "The values leave out spin–orbit coupling.", "The remaining notes are on the crystal's structure and ground state.", "The gap of a halide in r²SCAN+rVV10 is typically 25 to 35% too narrow, by our tests."], "structure": {"cell": {"a": 6.416, "c": 12.395}, "sites": [["Ca", "2a", 0, 0, 0], ["Sn", "2a", 0, 0, 0.333], ["Ge", "2a", 0, 0, 0.6676], ["Cl", "4c", 0.1896, 0.1896, 0.8277], ["Cl", "4c", 0.2012, 0.2012, 0.5069], ["Cl", "4c", 0.2057, 0.2057, 0.162]], "relaxed_in": "r²SCAN+rVV10", "starting_structure": "a calculated one from the Alexandria database"}, "values": {"mean_charges_e": {"Ca": 1.6, "Sn": 1.38, "Ge": 1.22, "Cl": -0.7}, "mean_basin_volumes_Å3": {"Ca": 13.3, "Sn": 22.2, "Ge": 16.5, "Cl": 33.8}}, "ground_state": {"method": "r²SCAN+rVV10", "program": "our DFT code", "energy_above_hull_meV_per_atom": 69, "magnetic_order": "none"}, "run_times": {"this_property": ["Our DFT code, r²SCAN+rVV10 single point with Bader charges (18 atoms, 72 k-points): 93 s on 4 vCPUs (Intel Xeon)."]}}